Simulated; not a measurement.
{"formula": "Na3Rh2VS6", "space_group": "C2/m", "property": "magnetic ground state among collinear orders", "method": {"name": "r²SCAN", "program": "dft", "known_error": "On insulators without a U in our tests, it told rightly whether a magnet has a net moment or is an antiferromagnet in 124 of 135, missed measured ordered moments by 0.4 μB on average, and gave an order to 9 of 22 that really have none. Its competing phases and elements may have used any of our builds. Put on one zero, their energies agreed within 0.13 meV per atom in nine of ten, but about one magnetic run in fifty ended in another state."}, "notes": ["The moments are spins alone, and a site's is that within a sphere whose radius is about 0.4 of its atom's shortest bond."], "caution": "Some of these results are doubtful; see the notes after them.", "values": {"magnetic_order": "ferromagnetic", "kind_of_order_is_decided_in_this_method": false, "net_moment_μB_per_formula_unit": 2.0, "magnetisation_T": 0.11, "site_moments_μB": {"V": 1.74}, "list_of_orders": [{"order": "spins opposed in none of the V–V pairs at 6.23 Å and all at 6.69 Å", "energy_meV_per_magnetic_atom": -0.1}, {"order": "parallel spins", "energy_meV_per_magnetic_atom": 0}, {"order": "spins opposed in 2/3 of the V–V pairs at 6.23 Å and all at 6.69 Å", "energy_meV_per_magnetic_atom": 0.8}, {"order": "spins opposed in 2/3 of the V–V pairs at 6.23 Å and none at 6.69 Å", "energy_meV_per_magnetic_atom": 1.1}]}, "structure": {"cell": {"a": 6.235, "b": 10.797, "c": 6.688, "beta": 108.1}, "sites": [["Na", "2a", 0, 0, 0], ["Na", "4g", 0, 0.3332, 0], ["Rh", "4h", 0, 0.1667, 0.5], ["V", "2d", 0, 0.5, 0.5], ["S", "4i", 0.2255, 0, 0.6971], ["S", "8j", 0.2356, 0.3299, 0.6967]], "relaxed_in": "r²SCAN", "starting_structure": "a calculated one from the Alexandria database"}, "ground_state": {"method": "r²SCAN", "program": "dft", "energy_above_hull_meV_per_atom": 21}, "notes_on_the_results": {"notes": ["By their coarse meshes of k-points, the list's energies can be several meV off.", "The magnetic order is undecided, since the lowest states are too close to rank with confidence. One of them has opposed spins and no net moment, and the values are for another.", "No state is clearly lower than this one, of those found from seven collinear starts. The list's distances and energies, per V, are from rougher runs with fewer k-points, on the structure relaxed from parallel spins. With the full k-points, and relaxed only where that promised a gain, the best other state lies 0.1 meV per V lower. That is so slight that parallel spins are shown by convention. The gap depends on the order: in r²SCAN and on the same k-points, another state, with opposed spins and no net moment, has a gap that is 0.11 eV wider. In the rougher runs, an opposed order at +0.8 meV per V has a gap in r²SCAN that is 0.22 eV wider than parallel spins'. The list leaves out the state without moments, which lies at +1350.", "Without a U, the gap in r²SCAN of a compound with moments on an open d shell can be several times too narrow."]}}